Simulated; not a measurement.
{"material": "ZrSi on GaAs(110)", "family": "semiconductors under one contact", "design": {"semiconductor": "GaAs", "face": "(110)", "contact": "ZrSi"}, "name": "ZrSi on GaAs(110)", "semiconductor": "GaAs", "semiconductor_face": "(110)", "contact": "ZrSi", "contact_structure": "FeB type", "contact_space_group": "Pnma", "spin": "none, so any magnetic order is left out", "terminating_element": null, "segregated_element": null, "method": "Periodic cells of alternating semiconductor and contact, each with two interfaces and its own orientation of the contact, which takes the strain. The learned potential PET-MAD chose each cell's endings and arrangement. Our DFT code then relaxed all but the semiconductor's middle in r²SCAN (PAW, 480 eV). A barrier joins r²SCAN's Fermi level to the bulk's HSE06 band edges through the electrostatic potential in that middle, with spin–orbit coupling in the valence edge. It and the interface energy are means of the cell's two interfaces. The interface energy is against the bulk semiconductor and the strained contact, whose strain energy is the learned potential's, at the chemical potentials given, which are in the middle of any range that is left free, and against the pure element for any added atoms. That with no reservoir has each cell at the potentials that favour it least, of those that the two crystals allow. A relaxation has settled once its forces are under 0.12 eV/Å and the next step promises under 0.03 eV, or once they are under 0.35 eV/Å and two steps have gained under 0.03 eV.", "check_against_measurements": {"summary": "The calculated electron barriers were compared with 84 published values, for cleanly laid metals and a few silicides on 16 semiconductors, and their difference between two semiconductors under one contact was 0.42 eV off (root mean square), or 0.38 eV without two partly finished cases. Diamond, SiC, GaN and ZnO were then set aside, as their barriers had been 0.6 to 1.2 eV off in separate checks of changing the contact, and on the other eleven it was 0.30 eV off, against 0.58 eV for predicting none, with barriers that were 0.16 eV too low on average, and nearly 0.4 eV on ZnS, ZnTe and CdTe. The difference between two contacts on one III–V crystal was worse than predicting none, and so was that between two nitrides or other such compounds on Si or Ge. On Ge, counting a later comparison, six of the seven contacts that were calculated under 0.35 eV measure 0.49 to 0.60. The ordered alloys, InAs, GaSb, AlSb, AlP, BP, BAs, BeTe, CdSe, the polar faces of CdS, compound contacts on any of these but Si and Ge, hole barriers, interface energies and the effect of changing the face are unchecked.", "properties": {"electron barrier": {"bar": "missed, with an error in a change of 0.42 eV, against a bar of 0.40 and 1.50 for predicting no change, once two partly finished cases are counted", "least_change_taken_as_resolved": "0.45 eV"}}, "failed": {"a barrier's change between two contacts on one III–V crystal": "an error in a change of 0.22 eV, against a bar of 0.40 and 0.17 for predicting no change", "a barrier's change between two nitrides or other such compounds on Si or Ge": "an error in a change of 0.36 eV, against a bar of 0.40 and 0.26 for predicting no change"}}, "notes": ["arsenic's chemical potential is against its layers as r²SCAN relaxed them, which lie much further apart than in grey arsenic", "every interface is clean and at 0 K; the search lets the outer 3 to 4 Å of each crystal mix, which for a reactive metal can take up most or all of the contact, as that may be only 11 Å thick", "the search is short and can miss the lowest arrangement, and the barriers have no image lowering or band bending", "the k-mesh is shifted to leave out the zone's centre, so states at a band's very edge aren't sampled; a negative barrier means that the Fermi level lies in the band, and its size is rough", "VASP supplied the band edges' small steps from the k-mesh to the true extrema, and the spin–orbit shift"], "caution": "Some of these results are doubtful; see the notes after them.", "electron_barrier_eV": 0.75, "hole_barrier_eV": 0.48, "hse06_band_gap_eV": 1.23, "interface_energy_J_per_m2": 0.24, "interface_energy_with_no_reservoir_J_per_m2": 1.26, "values_are": "means over the cells", "cells_without_a_result": 0, "barrier_standard_error_eV": 0.1, "barrier_standard_error_is": "from the 0.14 eV by which such a contact's cells usually scatter", "chemical_potentials_against_the_elements_eV": {"Ga": -0.45, "As": -0.45, "Zr": -0.99, "Si": -0.99}, "cells": [{"contact_face": "(100)", "contact_strains_percent": [6.7, 5.7], "area_angstrom2": 45.5, "formula": "As26Ga22Si12Zr16", "electron_barrier_eV": 0.69, "hole_barrier_eV": 0.53, "interface_energy_J_per_m2": -0.07, "k_mesh": [4, 4, 1], "largest_force_eV_per_angstrom": 0.052, "relaxation_settled": true, "thickest_mixed_layer_angstrom": 0.0, "contact_atoms": 28, "contact_atoms_over_3.6_angstrom_from_the_semiconductors": 16, "structure_from_the_learned_potential": {"lattice_angstrom": [[4.01, 5.671, 0.0], [-4.01, 5.671, 0.0], [2.007, 1.272, 36.272]], "species": ["Si", "Si", "Si", "Si", "Zr", "Zr", "Zr", "Zr", "As", "As", "As", "As", "Ga", "Ga", "Ga", "Ga", "As", "As", "Ga", "As", "Ga", "As", "Ga", "As", "Ga", "As", "Ga", "As", "Ga", "As", "Ga", "As", "Ga", "As", "Ga", "As", "Ga", "As", "Ga", "As", "Ga", "As", "Ga", "As", "Ga", "As", "As", "As", "Ga", "Ga", "Ga", "Ga", "As", "As", "As", "As", "Zr", "Zr", "Zr", "Zr", "Si", "Si", "Si", "Si", "Zr", "Zr", "Zr", "Zr", "Si", "Si", "Si", "Si", "Zr", "Zr", "Zr", "Zr"], "cartesian_positions_angstrom": [[-0.007, 5.84, -15.034], [-0.007, 11.511, -15.034], [1.996, 7.306, -14.37], [-2.014, 7.306, -14.37], [-2.013, 4.39, -13.68], [1.997, 4.39, -13.68], [-0.008, 7.19, -12.44], [-0.008, 1.519, -12.44], [-0.009, 4.283, -11.878], [-0.009, 9.954, -11.878], [-2.003, 7.136, -10.19], [2.007, 7.136, -10.19], [0.005, 5.618, -9.861], [0.005, 11.288, -9.861], [-2.002, 8.452, -8.094], [2.007, 8.452, -8.094], [0.003, 9.86, -7.947], [0.003, 4.19, -7.947], [0.0, 0.0, -6.015], [-2.005, 7.088, -6.015], [0.0, 5.671, -6.015], [2.005, 7.088, -6.015], [2.005, 2.835, -4.01], [0.0, 9.924, -4.01], [-2.005, 2.835, -4.01], [0.0, 4.253, -4.01], [-4.01, 5.671, -2.005], [-2.005, 7.088, -2.005], [0.0, 5.671, -2.005], [2.005, 7.088, -2.005], [2.005, 2.835, 0.0], [0.0, 9.924, 0.0], [-2.005, 2.835, 0.0], [0.0, 4.253, 0.0], [0.0, 0.0, 2.005], [-2.005, 7.088, 2.005], [0.0, 5.671, 2.005], [2.005, 7.088, 2.005], [-2.005, 8.506, 4.01], [0.0, 9.924, 4.01], [-2.005, 2.835, 4.01], [0.0, 4.253, 4.01], [0.0, 0.0, 6.015], [-2.005, 7.088, 6.015], [0.0, 5.671, 6.015], [2.005, 7.088, 6.015], [-0.001, 4.192, 7.95], [-0.001, 9.863, 7.95], [-2.006, 8.455, 8.09], [2.004, 8.455, 8.09], [0.001, 11.287, 9.864], [0.001, 5.617, 9.864], [-2.006, 7.132, 10.184], [2.004, 7.132, 10.184], [-0.008, 9.934, 11.87], [-0.008, 4.263, 11.87], [-0.008, 1.474, 12.427], [-0.008, 7.144, 12.427], [-2.012, 4.378, 13.656], [1.998, 4.378, 13.656], [-2.01, 7.107, 14.359], [1.999, 7.107, 14.359], [-0.009, 8.578, 15.01], [-0.009, 2.908, 15.01], [-0.008, 5.757, 15.92], [-0.008, 11.428, 15.92], [1.998, 8.559, 16.934], [-2.012, 8.559, 16.934], [1.996, 5.78, 17.851], [-2.014, 5.78, 17.851], [-0.006, 9.914, 18.405], [-0.006, 4.243, 18.405], [-0.006, 7.133, 19.315], [-0.006, 1.463, 19.315], [-2.011, 4.267, 20.337], [1.999, 4.267, 20.337]]}, "structure_relaxed_in_r2scan": {"lattice_angstrom": [[4.01, 5.671, 0.0], [-4.01, 5.671, 0.0], [2.005, 1.25, 36.209]], "species": ["Si", "Si", "Si", "Si", "Zr", "Zr", "Zr", "Zr", "As", "As", "As", "As", "Ga", "Ga", "Ga", "Ga", "As", "As", "Ga", "As", "Ga", "As", "Ga", "As", "Ga", "As", "Ga", "As", "Ga", "As", "Ga", "As", "Ga", "As", "Ga", "As", "Ga", "As", "Ga", "As", "Ga", "As", "Ga", "As", "Ga", "As", "As", "As", "Ga", "Ga", "Ga", "Ga", "As", "As", "As", "As", "Zr", "Zr", "Zr", "Zr", "Si", "Si", "Si", "Si", "Zr", "Zr", "Zr", "Zr", "Si", "Si", "Si", "Si", "Zr", "Zr", "Zr", "Zr"], "cartesian_positions_angstrom": [[-0.004, 5.878, -15.046], [-0.004, 11.548, -15.046], [2.001, 7.366, -14.345], [-2.009, 7.366, -14.345], [-2.009, 4.418, -13.661], [2.001, 4.418, -13.661], [-0.004, 7.18, -12.406], [-0.004, 1.51, -12.406], [-0.004, 4.251, -11.86], [-0.004, 9.922, -11.86], [-2.007, 7.122, -10.185], [2.003, 7.122, -10.185], [-0.002, 5.612, -9.854], [-0.002, 11.283, -9.854], [-2.006, 8.445, -8.098], [2.004, 8.445, -8.098], [-0.001, 9.856, -7.938], [-0.001, 4.186, -7.938], [0.0, 0.0, -6.015], [-2.005, 7.088, -6.015], [0.0, 5.671, -6.015], [2.005, 7.088, -6.015], [2.005, 2.835, -4.01], [0.0, 9.924, -4.01], [-2.005, 2.835, -4.01], [0.0, 4.253, -4.01], [-4.01, 5.671, -2.005], [-2.005, 7.088, -2.005], [0.0, 5.671, -2.005], [2.005, 7.088, -2.005], [2.005, 2.835, 0.0], [0.0, 9.924, 0.0], [-2.005, 2.835, 0.0], [0.0, 4.253, 0.0], [0.0, 0.0, 2.005], [-2.005, 7.088, 2.005], [0.0, 5.671, 2.005], [2.005, 7.088, 2.005], [-2.005, 8.506, 4.01], [0.0, 9.924, 4.01], [-2.005, 2.835, 4.01], [0.0, 4.253, 4.01], [0.0, 0.0, 6.015], [-2.005, 7.088, 6.015], [0.0, 5.671, 6.015], [2.005, 7.088, 6.015], [-0.001, 4.185, 7.934], [-0.001, 9.856, 7.934], [-2.006, 8.446, 8.099], [2.004, 8.446, 8.099], [-0.001, 11.284, 9.847], [-0.001, 5.614, 9.847], [-2.006, 7.115, 10.182], [2.003, 7.115, 10.182], [-0.004, 9.953, 11.867], [-0.004, 4.282, 11.867], [-0.003, 1.52, 12.413], [-0.003, 7.191, 12.413], [-2.008, 4.371, 13.672], [2.001, 4.371, 13.672], [-2.009, 7.093, 14.35], [2.001, 7.093, 14.35], [-0.003, 8.583, 15.049], [-0.003, 2.913, 15.049], [-0.003, 5.747, 15.9], [-0.003, 11.417, 15.9], [2.002, 8.554, 16.962], [-2.008, 8.554, 16.962], [2.001, 5.793, 17.816], [-2.009, 5.793, 17.816], [-0.004, 9.922, 18.402], [-0.004, 4.251, 18.402], [-0.004, 7.156, 19.254], [-0.004, 1.486, 19.254], [-2.009, 4.295, 20.324], [2.001, 4.295, 20.324]]}}, {"contact_face": "(110)", "contact_strains_percent": [6.7, 0.7], "area_angstrom2": 45.5, "formula": "As28Ga26Si15Zr20", "electron_barrier_eV": 0.8, "hole_barrier_eV": 0.43, "interface_energy_J_per_m2": 0.56, "rough_electron_barriers_at_the_semiconductors_upper_and_lower_faces_from_the_field_in_its_middle_eV": [0.89, 0.71], "k_mesh": [6, 4, 1], "largest_force_eV_per_angstrom": 0.074, "relaxation_settled": true, "thickest_mixed_layer_angstrom": 1.0, "contact_atoms": 35, "contact_atoms_over_3.6_angstrom_from_the_semiconductors": 20, "structure_from_the_learned_potential": {"lattice_angstrom": [[0.0, 5.671, 0.0], [-8.019, 0.0, 0.0], [2.107, -0.181, 41.826]], "species": ["Zr", "Si", "Si", "Zr", "Zr", "Si", "Si", "Zr", "Zr", "Ga", "As", "Zr", "Zr", "As", "Ga", "As", "As", "Ga", "Ga", "Ga", "Ga", "As", "As", "Ga", "As", "Ga", "As", "Ga", "As", "Ga", "As", "Ga", "As", "Ga", "As", "Ga", "As", "Ga", "As", "Ga", "As", "Ga", "As", "Ga", "As", "Ga", "As", "Ga", "As", "Ga", "As", "As", "As", "Ga", "Ga", "Ga", "As", "Ga", "As", "Ga", "As", "As", "Ga", "As", "Zr", "Zr", "Si", "As", "Zr", "Zr", "Si", "Si", "Zr", "Zr", "Si", "Si", "Zr", "Zr", "Si", "Si", "Zr", "Zr", "Si", "Si", "Zr", "Zr", "Si", "Si", "Zr"], "cartesian_positions_angstrom": [[-5.145, 5.462, -17.4], [-5.985, 2.725, -16.961], [-2.492, 5.546, -16.695], [-3.321, 2.658, -16.267], [-0.268, 1.243, -15.768], [-1.102, 3.973, -15.372], [-5.628, 1.199, -15.092], [-6.496, 4.091, -14.608], [-3.419, 5.487, -14.153], [-4.12, 2.568, -13.575], [-0.774, 5.519, -13.297], [-1.426, 2.589, -12.999], [-6.52, 1.224, -12.56], [-4.95, 4.485, -12.081], [-7.386, 3.869, -11.576], [-1.952, 1.442, -10.306], [-6.042, 1.499, -9.919], [-4.018, 5.785, -9.952], [-8.002, 5.645, -9.909], [-2.004, 2.723, -8.134], [-6.007, 2.918, -7.954], [-3.962, 4.245, -8.041], [-0.043, 4.215, -7.958], [-4.01, 0.0, -6.015], [-6.015, 1.418, -6.015], [0.0, 0.0, -6.015], [-2.005, 1.418, -6.015], [-2.005, 2.835, -4.01], [-4.01, 4.253, -4.01], [-6.015, 2.835, -4.01], [0.0, 4.253, -4.01], [0.0, 0.0, -2.005], [-2.005, 1.418, -2.005], [-4.01, 0.0, -2.005], [-6.015, 1.418, -2.005], [-6.015, 2.835, 0.0], [0.0, 4.253, 0.0], [-2.005, 2.835, 0.0], [-4.01, 4.253, 0.0], [-4.01, 0.0, 2.005], [-6.015, 1.418, 2.005], [0.0, 0.0, 2.005], [-2.005, 1.418, 2.005], [-2.005, 2.835, 4.01], [-4.01, 4.253, 4.01], [-6.015, 2.835, 4.01], [0.0, 4.253, 4.01], [0.0, 0.0, 6.015], [-2.005, 1.418, 6.015], [-4.01, 0.0, 6.015], [-6.015, 1.418, 6.015], [-4.036, 4.231, 7.987], [-7.994, 4.262, 8.034], [-1.985, 2.867, 7.982], [-6.037, 2.787, 8.097], [-4.077, 5.756, 9.897], [-1.973, 1.337, 9.883], [-7.947, 5.623, 10.093], [-6.032, 1.486, 10.234], [-2.038, 2.873, 11.707], [-4.085, 4.297, 11.817], [-0.032, 4.236, 12.142], [-6.022, 2.767, 12.562], [-2.407, 1.178, 13.675], [-3.349, 3.875, 14.248], [-0.262, 5.366, 14.648], [-0.944, 2.566, 15.023], [-5.611, 5.439, 15.154], [-6.356, 2.492, 15.704], [-3.35, 1.078, 16.296], [-4.179, 3.79, 16.764], [-0.685, 1.058, 16.97], [-1.527, 3.943, 17.387], [-6.479, 5.3, 17.88], [-7.306, 2.547, 18.3], [-3.837, 5.368, 18.611], [-4.665, 2.445, 19.05], [-1.609, 1.084, 19.538], [-2.444, 3.844, 19.963], [-6.981, 1.008, 20.222], [-7.809, 3.918, 20.656], [-4.764, 5.287, 21.168], [-5.603, 2.524, 21.597], [-2.11, 5.364, 21.863], [-2.946, 2.456, 22.299], [-7.913, 1.079, 22.793], [-0.725, 3.841, 23.222], [-5.256, 1.009, 23.498], [-6.091, 3.915, 23.924]]}, "structure_relaxed_in_r2scan": {"lattice_angstrom": [[0.0, 5.671, 0.0], [-8.019, 0.0, 0.0], [2.241, -0.207, 41.854]], "species": ["Zr", "Si", "Si", "Zr", "Zr", "Si", "Si", "Zr", "Zr", "Ga", "As", "Zr", "Zr", "As", "Ga", "As", "As", "Ga", "Ga", "Ga", "Ga", "As", "As", "Ga", "As", "Ga", "As", "Ga", "As", "Ga", "As", "Ga", "As", "Ga", "As", "Ga", "As", "Ga", "As", "Ga", "As", "Ga", "As", "Ga", "As", "Ga", "As", "Ga", "As", "Ga", "As", "As", "As", "Ga", "Ga", "Ga", "As", "Ga", "As", "Ga", "As", "As", "Ga", "As", "Zr", "Zr", "Si", "As", "Zr", "Zr", "Si", "Si", "Zr", "Zr", "Si", "Si", "Zr", "Zr", "Si", "Si", "Zr", "Zr", "Si", "Si", "Zr", "Zr", "Si", "Si", "Zr"], "cartesian_positions_angstrom": [[-5.206, 5.501, -17.409], [-6.043, 2.762, -16.964], [-2.522, 5.557, -16.722], [-3.353, 2.694, -16.28], [-0.301, 1.27, -15.756], [-1.107, 4.011, -15.375], [-5.629, 1.245, -15.079], [-6.503, 4.133, -14.607], [-3.4, 5.51, -14.175], [-4.153, 2.59, -13.544], [-0.794, 5.539, -13.285], [-1.428, 2.582, -13.038], [-6.544, 1.153, -12.565], [-4.936, 4.504, -12.085], [-7.327, 3.81, -11.622], [-1.956, 1.443, -10.29], [-6.043, 1.503, -9.939], [-4.015, 5.784, -9.934], [-8.013, 5.621, -9.958], [-1.992, 2.716, -8.128], [-6.005, 2.91, -7.957], [-3.95, 4.236, -8.025], [-0.036, 4.221, -7.969], [-4.01, 0.0, -6.015], [-6.015, 1.418, -6.015], [0.0, 0.0, -6.015], [-2.005, 1.418, -6.015], [-2.005, 2.835, -4.01], [-4.01, 4.253, -4.01], [-6.015, 2.835, -4.01], [0.0, 4.253, -4.01], [0.0, 0.0, -2.005], [-2.005, 1.418, -2.005], [-4.01, 0.0, -2.005], [-6.015, 1.418, -2.005], [-6.015, 2.835, 0.0], [0.0, 4.253, 0.0], [-2.005, 2.835, 0.0], [-4.01, 4.253, 0.0], [-4.01, 0.0, 2.005], [-6.015, 1.418, 2.005], [0.0, 0.0, 2.005], [-2.005, 1.418, 2.005], [-2.005, 2.835, 4.01], [-4.01, 4.253, 4.01], [-6.015, 2.835, 4.01], [0.0, 4.253, 4.01], [0.0, 0.0, 6.015], [-2.005, 1.418, 6.015], [-4.01, 0.0, 6.015], [-6.015, 1.418, 6.015], [-4.039, 4.231, 7.982], [-8.002, 4.263, 8.03], [-1.992, 2.866, 7.986], [-6.04, 2.793, 8.089], [-4.087, 5.748, 9.89], [-1.985, 1.342, 9.901], [-7.953, 5.629, 10.08], [-6.041, 1.495, 10.222], [-2.013, 2.888, 11.732], [-4.099, 4.275, 11.811], [0.001, 4.252, 12.129], [-6.034, 2.721, 12.573], [-2.448, 1.168, 13.686], [-3.388, 3.846, 14.249], [-0.295, 5.38, 14.664], [-0.984, 2.59, 15.018], [-5.633, 5.392, 15.158], [-6.384, 2.475, 15.68], [-3.399, 1.081, 16.298], [-4.226, 3.813, 16.76], [-0.706, 1.086, 16.972], [-1.536, 3.951, 17.4], [-6.496, 5.326, 17.883], [-7.311, 2.556, 18.301], [-3.846, 5.369, 18.623], [-4.663, 2.463, 19.053], [-1.617, 1.092, 19.553], [-2.437, 3.855, 19.971], [-6.967, 1.024, 20.224], [-7.791, 3.917, 20.652], [-4.756, 5.295, 21.178], [-5.571, 2.521, 21.603], [-2.081, 5.356, 21.879], [-2.894, 2.472, 22.305], [-7.862, 1.071, 22.806], [-0.663, 3.839, 23.227], [-5.189, 1.022, 23.516], [-6.013, 3.917, 23.919]]}}], "notes_on_the_results": {"notes": ["in cells 1 and 2 the two interfaces together are rich in the semiconductor's anions, as the search could choose among a face's endings and add atoms; a real contact with fewer to draw on could have another barrier", "a negative interface energy may mean that the two crystals gain by reacting, or may come from where a free chemical potential was put in its range. The barrier is that of the arrangements found, and another search could give a different one", "the search could add or remove atoms at the chemical potentials given, as if from a reservoir, and the interface energy includes what that gained; had the two crystals been their only source, with pure elements left over, the same cells would give 1.26 J/m², or less if those elements reacted in turn", "the calculated gap is 0.2 to 0.4 eV narrower than the measured one"]}, "run_times": ["structure search with the learned potential PET-MAD, 3 runs (76 to 128 atoms): 348 to 830 s each on 16 vCPUs (AMD EPYC).", "r²SCAN relaxation in our DFT code, 2 runs (76 to 89 atoms): 42 to 75 s each on 16 vCPUs (AMD EPYC).", "r²SCAN single point in our DFT code (76 atoms): 130 s on 16 vCPUs (AMD EPYC).", "r²SCAN single point in our DFT code (89 atoms): 116 s on 16 vCPUs (AMD EPYC)."]}